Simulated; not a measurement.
{"formula": "CaZn10Al2", "space_group": "Fmmm", "property": "orbital make-up of the electronic states", "method": {"name": "r²SCAN, with Löwdin's projections of the states", "program": "our DFT code", "known_error": "In our tests on 61 crystals, our DFT code and VASP agreed within 0.05 eV on a centre and 1 point on a share nine times in ten, but another choice of orbitals often changes a share by 10 to 60% of itself, and typically moves a centre by 0.1 eV, or by 0.3 for an early metal's d and 0.7 for a metal's p."}, "notes": ["Our DFT code projects the states on free atoms' orbitals, made orthogonal by Löwdin's method, and our own script averages over energy, so counts and shares are approximate.", "A shell's centre is the mean energy of the middle 80% of its filled states, over all its element's atoms, and its marks are the means around their 10% and 90% points. Its count includes its share of the bonds, so a formally empty shell has one too.", "In our tests against measurement (in arXiv:1505.05245 and arXiv:2007.11150), r²SCAN put the d states of Zn and Cd 1.6 to 3.2 eV too high.", "Energies are from the Fermi level, and states are counted down to −17 eV. A shell may have gaps between its marks, so its centre is a mean and needn't be a level. Weight in a distant band can pull a mark far out, and the centre too.", "Densities of states are of both spins, and are converged to about 5%, except beside narrow peaks and in dips. Those at the Fermi level are averaged over about 0.1 eV, so beside a steep edge they take in its tail.", "The empty d shell of Ca is projected on for the shares, and not for the counts.", "The d shell of Ca is wide enough to take in part of the neighbours' states, so its weight at the Fermi level can be too high."], "caution": "Some of these results are doubtful; see the notes after them.", "structure": {"cell": {"a": 5.3, "b": 12.409, "c": 12.443}, "sites": [["Ca", "4a", 0, 0, 0], ["Zn", "8e", 0.25, 0.25, 0], ["Zn", "16m", 0, 0.1124, 0.391], ["Zn", "16m", 0, 0.1779, 0.1768], ["Al", "8d", 0.25, 0, 0.25]], "relaxed_in": "r²SCAN", "starting_structure": "a calculated one from the Alexandria database"}, "values": {"filled_shells": {"Zn 3d": {"electrons_per_atom": 10.0, "centre_eV": -7.89, "lower_mark_eV": -8.5, "upper_mark_eV": -7.4}, "Al 3p": {"electrons_per_atom": 3.3, "centre_eV": -4.21, "lower_mark_eV": -8.5, "upper_mark_eV": -1.0}}, "states_at_the_fermi_level_per_eV_per_atom": 0.22, "mean_states_per_eV_per_atom_in_ranges_from_the_fermi_level": {"−1.5 to 0 eV": 0.28, "−0.3 to 0 eV": 0.21, "0 to 0.3 eV": 0.23, "0 to 1.5 eV": 0.26}, "shares_at_the_fermi_level_percent": {"Al 3p": 16, "Ca 3d": 13, "Zn 3d": 2, "the rest": 69}, "states_at_the_fermi_level_per_eV_per_atom_of_its_element": {"Ca 3d": 0.36, "Zn 3d": 0.006, "Al 3p": 0.23}}, "ground_state": {"method": "r²SCAN", "program": "our DFT code", "energy_above_hull_meV_per_atom": 50, "magnetic_order": "none"}, "notes_on_the_results": {"notes": ["Within 1.5 eV of the Fermi level the density of states, per eV and atom and averaged over about 0.1 eV, is highest (0.36) at −0.85 eV. Within 1.5 eV of the Fermi level it is lowest (0.21) at −0.20 eV.", "The rest of the states lies in shells that aren't named, such as most elements' outer s, or in no orbital, as between the atoms. At the Fermi level it is so large that the named shells are a poor description. Most metals' empty p shells aren't projected on, so their neighbours' counts and shares take in part of that weight."]}, "run_times": {"this_property": ["Our DFT code, r²SCAN single point with density of states, 2 runs (13 atoms, 8×8×8 k-mesh, 15×15×15 k-mesh for the density of states): 48 to 58 s each on 16 vCPUs (AMD EPYC).", "Of these, the runs added for the analysis of the shells (methods run: r²SCAN) used 15 vCPU-minutes.", "Of these, the runs added for the analysis of the Fermi level (methods run: r²SCAN) used 13 vCPU-minutes.", "A calculation may also rest on runs that weren't added for it."]}}